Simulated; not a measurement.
{"formula": "K2MgPuCl6", "space_group": "P2_1/c", "property": "Bader charges", "method": {"name": "r²SCAN+U (U = 1 eV on Pu), with Bader's analysis of the density", "program": "our DFT code", "known_error": "In our tests on over 100 crystals, our DFT code's and VASP's mean charges of an element differed by 0.01 e in the median, and by about 0.3 e at most, in perchlorates, where our DFT code's match a calculation with all the electrons."}, "notes": ["A Bader charge is not an oxidation state: in a salt it's usually smaller, and in an alloy it also counts how the atoms share the space.", "Our own script averages the atoms' charges, and gives any maximum of the density on a bond between two like atoms of a non-metal or metalloid to those atoms.", "The values leave out spin–orbit coupling.", "The remaining notes are on the crystal's structure and ground state.", "In our tests, r²SCAN+U put plutonium's dihalides, Pu₂Cl₅ and Pu₂Br₅ 40 to 110 meV per atom below mixtures of the metal and the trihalide. That is doubtful, since a study of the phase diagram of Pu and PuCl₃ found no lower chloride (Los Alamos report LADC-5728).", "With spin–orbit coupling a gap in r²SCAN+U is usually too narrow, so it needn't be nearer the real one than the gap without.", "r²SCAN+U can choose the wrong magnetic order, or give one to a crystal that really has none."], "caution": "The crystal's structure or ground state is in some doubt; see the notes after the results.", "values": {"mean_charges_e": {"K": 0.87, "Mg": 1.75, "Pu": 1.57, "Cl": -0.84}, "mean_basin_volumes_Å3": {"K": 21.8, "Mg": 5.6, "Pu": 24.1, "Cl": 34.0}}, "structure": {"cell": {"a": 7.185, "b": 7.497, "c": 12.511, "beta": 124.41}, "sites": [["K", "4e", 0.225, 0.0689, 0.7476], ["Mg", "2a", 0, 0, 0], ["Pu", "2d", 0.5, 0, 0.5], ["Cl", "4e", 0.1265, 0.217, 0.4463], ["Cl", "4e", 0.2355, 0.6857, 0.4514], ["Cl", "4e", 0.3308, 0.0275, 0.2318]], "relaxed_in": "r²SCAN+U (U = 1 eV on Pu)", "starting_structure": "a calculated one from the Alexandria database"}, "ground_state": {"method": "r²SCAN+U", "program": "our DFT code", "energy_above_hull_meV_per_atom": 29, "magnetic_order": "ferromagnetic", "kind_of_order_is_decided_in_this_method": false}, "notes_on_the_results": {"notes": ["The remaining notes are on the crystal's structure and ground state.", "The ground state's moments on plutonium are the spins alone, without the orbital moments that spin–orbit coupling brings. The real moments on plutonium, and their order, may be quite different, or they may vanish.", "The magnetic order is undecided, since the lowest states are too close to rank with confidence. The spins lie 7.2 Å or more apart and hardly couple, so they would be paramagnetic at all but the lowest temperatures.", "The gap depends on the order: in r²SCAN+U and on the same k-points, another state, with opposed spins and no net moment, has a gap that is 0.12 eV wider."]}, "run_times": {"this_property": ["Our DFT code, r²SCAN+U single point with Bader charges (20 atoms, 96 k-points, spin-polarised): 79 s on 16 vCPUs (Intel Xeon)."]}}